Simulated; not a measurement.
{"formula": "Pd8InBi2", "space_group": "Immm", "property": "electric field gradients and quadrupole couplings", "method": {"name": "r²SCAN", "program": "our DFT code", "known_error": "In our tests on 74 crystals, 83 quadrupole couplings of various elements lay typically 10% from the measured ones, and within 25% four times in five, though small ones can be far off."}, "notes": ["The gradients are for atoms at rest. Vzz is the tensor's principal value of largest size. A coupling is the size of eQVzz/h, for the isotope's tabulated quadrupole moment Q (Stone, IAEA, INDC(NDS)-0833, 2021, and for Bi arXiv:2503.19488). A site's number counts its element's sites in the structure's order. The gradients are calculated with harder PAW data than usual, which can change the gradients at elements other than Bi by about a tenth.", "Spin–orbit coupling is left out, which can move the gradients at and beside In and Bi. In our tests it moved some heavy elements' by next to nothing, and Bi's in Bi₂Se₃ by over half."], "caution": "Some of these results are doubtful; see the notes after them.", "structure": {"cell": {"a": 4.016, "b": 7.922, "c": 12.241}, "sites": [["Pd", "4g", 0, 0.2472, 0], ["Pd", "4i", 0, 0, 0.1648], ["Pd", "8l", 0, 0.249, 0.3356], ["In", "2b", 0, 0.5, 0.5], ["Bi", "4j", 0.5, 0, 0.3418]], "relaxed_in": "r²SCAN", "starting_structure": "a calculated one from the Alexandria database"}, "values": {"sites": {"Pd1": {"Vzz_1e21_V_per_m2": 5.77, "asymmetry": 0.39, "isotope": "105Pd", "quadrupole_coupling_size_MHz": 92.1, "highest_NQR_line_MHz": 26.9}, "Pd2": {"Vzz_1e21_V_per_m2": -5.23, "asymmetry": 0.01, "isotope": "105Pd", "quadrupole_coupling_size_MHz": 83.4, "highest_NQR_line_MHz": 25.0}, "Pd3": {"Vzz_1e21_V_per_m2": 5.13, "asymmetry": 0.21, "isotope": "105Pd", "quadrupole_coupling_size_MHz": 81.9, "highest_NQR_line_MHz": 24.4}, "In": {"Vzz_1e21_V_per_m2": -2.2, "asymmetry": 0.91, "isotope": "115In", "quadrupole_coupling_size_MHz": 41.1, "highest_NQR_line_MHz": 6.36}, "Bi": {"Vzz_1e21_V_per_m2": -20.3, "asymmetry": 0.56, "Vzz_axis": "along b", "isotope": "209Bi", "quadrupole_coupling_size_MHz": 207, "highest_NQR_line_MHz": 33.7}}}, "ground_state": {"method": "r²SCAN", "program": "our DFT code", "energy_above_hull_meV_per_atom": 25, "magnetic_order": "none"}, "notes_on_the_results": {"notes": ["By Löwdin's projections, Bi's p orbital along the axis of Vzz holds 1.11 electrons, and the two across it 1.01 each on average. These counts move charge from anions to cations, so they compare only between sites with like neighbours, and to about 0.03 electron. In our tests an imbalance of under 0.2 electron followed the gradient poorly.", "The gradient at Pd1, Pd2 and Pd3 is what is left of large parts that cancel. In our repeats of gradients over 0.3 × 10²¹ V/m² that passed our other checks, our DFT code's and VASP's sizes differed by over a quarter at 3 of 36 sites of Pd and 12 of 55 of Pt.", "At Pd1, Pd2, Pd3 and In, a coarser mesh of k-points may change the gradient by up to a quarter, or by 0.04 × 10²¹ V/m² where it is small.", "Where the asymmetry is near 1, Vzz's sign and axis say little."]}, "run_times": {"this_property": ["Our DFT code, r²SCAN single point with electric field gradients (11 atoms, 1,080 k-points, 800 eV cutoff): 43 s on 16 vCPUs (AMD EPYC).", "Our DFT code, r²SCAN single point with electric field gradients (11 atoms, 432 k-points, 800 eV cutoff): 70 s on 4 vCPUs (AMD EPYC).", "Our DFT code, r²SCAN single point (11 atoms, 432 k-points): 64 s on 4 vCPUs (AMD EPYC).", "Together these used 20 vCPU-minutes."]}}